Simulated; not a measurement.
{"material": "PtSSe on Mo₀.₇₅W₀.₂₅Te₂", "family": "stacked monolayers of transition-metal dichalcogenides", "design": {"first": "Mo0.75W0.25Te2", "second": "PtSSe"}, "what": "The band offsets of one monolayer on another. The barrier for an electron is the second sheet's conduction edge less the first's, and for a hole the first's valence edge less the second's. Where a sheet's two faces are of different elements, the one named last faces the other sheet. A polar sheet's free structure may be given either way up. No sheet's stability was tested. Structures are Cartesian, in Å.", "method": "Each free sheet is relaxed in r²SCAN+rVV10 within its structure type, after a rough relaxation in PBEsol. Its band edges against the vacuum are HSE06's, with r²SCAN's shift by spin–orbit coupling. A slightly strained common cell, relaxed in r²SCAN+rVV10, adds the dipole that joining makes. It stands for a twisted or incommensurate stack, on which the spacing and binding depend. The sheets' mixing of states and screening of each other are left out, as are excitons, and an alloy is one ordered cell. All is in VASP, without spin polarisation.", "check_against_measurements": {"summary": "Five measured barriers for electrons, all between dichalcogenides of Mo, W or Pt, were missed by 0.07 eV on average, and the difference between two that share a sheet by 0.13 eV, against 0.29 for predicting no change. Three are differences of excitons' energies that neglect their binding, so are probably too small (Baranowski 2017, Catanzaro 2023, Zhao 2024), one is converted from a valence offset (Li 2021, with Goryca 2019's gaps), and the only one from tunnelling spectra was missed by 0.26 eV (Zhang 2025). No polar sheet, no sheet of Zr, Hf or Pd, and no gap or binding energy was checked.", "properties": {"barrier for electrons": {"bar": "missed, with only five measured junctions and four independent changes, where it asks for six of each (their error in a change was 0.13 eV, against 0.29 for predicting none)", "least_change_taken_as_resolved": "0.3 eV"}}, "failed": {"barrier for holes": "an error in a change of 1.12 eV, against a bar of 0.35 and 1.07 for predicting no change, mostly through three doubtful measurements among nine"}}, "warnings": ["The telluride alloy is in its prismatic form. Grown crystals with over about 8% of W are distorted semimetals instead (Rhodes et al., arXiv:1610.02480)."], "caution": "Some of these results are doubtful; see the notes after them.", "first": {"name": "Mo0.75W0.25Te2", "formula": "Mo3WTe8", "structure_type": "trigonal prisms, with the metals ordered in a 2×2 cell", "edges_against_the_facing_vacuum_eV": {"r2SCAN": {"valence": -4.986, "conduction": -3.826}, "HSE06": {"valence": -5.167, "conduction": -3.675}, "HSE06_with_spin_orbit_shift": {"valence": -5.002, "conduction": -3.675}}, "edges_in_this_cell's_zone": ["K", "K"], "gap_eV": 1.328, "least_direct_gap_eV": 1.328, "vacuum_rise_from_far_to_facing_side_eV": 0.0, "before_relaxing": {"symbols": ["Te", "Mo", "Te", "Te", "Mo", "Te", "Te", "Mo", "Te", "Te", "W", "Te"], "cell": [[7.1788, 0.0, 0.0], [-3.5894, 6.217023, 0.0], [0.0, 0.0, 17.58497]], "positions": [[0.0, 2.072341, 7.0], [0.0, 0.0, 8.792485], [0.0, 2.072341, 10.58497], [-1.7947, 5.180853, 7.0], [-1.7947, 3.108512, 8.792485], [-1.7947, 5.180853, 10.58497], [3.5894, 2.072341, 7.0], [3.5894, 0.0, 8.792485], [3.5894, 2.072341, 10.58497], [1.7947, 5.180853, 7.0], [1.7947, 3.108512, 8.792485], [1.7947, 5.180853, 10.58497]]}, "relaxed": {"symbols": ["Te", "Mo", "Te", "Te", "Mo", "Te", "Te", "Mo", "Te", "Te", "W", "Te"], "cell": [[7.085791, 0.0, 0.0], [-3.542896, 6.136475, 0.0], [0.0, 0.0, 17.594649]], "positions": [[-0.000804, 2.045028, 7.001864], [-3.540286, 6.134969, 8.797324], [-0.000804, 2.045028, 10.592785], [-1.771448, 5.113729, 7.0], [-1.771448, 3.071251, 8.797324], [-1.771448, 5.113729, 10.594649], [3.543699, 2.045028, 7.001864], [-0.00261, 6.134969, 8.797324], [3.543699, 2.045028, 10.592785], [1.771448, 5.114657, 7.001864], [1.771448, 3.068238, 8.797324], [1.771448, 5.114657, 10.592785]]}}, "second": {"name": "PtSSe", "formula": "PtSeS", "structure_type": "octahedra, like CdI₂", "edges_against_the_facing_vacuum_eV": {"r2SCAN": {"valence": -5.9, "conduction": -4.115}, "HSE06": {"valence": -6.179, "conduction": -3.911}, "HSE06_with_spin_orbit_shift": {"valence": -6.042, "conduction": -3.931}}, "edges_in_this_cell's_zone": ["Γ", "0.45 Å⁻¹ from Γ"], "gap_eV": 2.111, "least_direct_gap_eV": 2.29, "vacuum_rise_from_far_to_facing_side_eV": -0.744, "before_relaxing": {"symbols": ["S", "Pt", "Se"], "cell": [[3.4463, 0.0, 0.0], [-1.72315, 2.984583, 0.0], [0.0, 0.0, 16.970596]], "positions": [[-0.0, 1.989722, 7.0], [0.0, 0.0, 8.359818], [1.72315, 0.994861, 9.970596]]}, "relaxed": {"symbols": ["S", "Pt", "Se"], "cell": [[3.606292, 0.0, 0.0], [-1.803146, 3.12314, 0.0], [0.0, 0.0, 16.576884]], "positions": [[-0.0, 2.082093, 7.0], [-0.0, 0.0, 8.224162], [1.803146, 1.041047, 9.576884]]}}, "alignment": "type II, with electrons in PtSSe and holes in Mo₀.₇₅W₀.₂₅Te₂, 1.13 eV apart", "barriers_from_first_into_second_eV": {"electron": -0.203, "hole": 0.986}, "stack": {"principal_strains": [[0.0302, 0.0302], [-0.0277, -0.0277]], "spacing_A": 3.686, "rigid_binding_meV_per_A2": 15.77, "rise_of_second_sheet_by_the_dipole_eV": 0.053, "before_relaxing": {"symbols": ["Te", "Mo", "Te", "Te", "Mo", "Te", "Te", "Mo", "Te", "Te", "W", "Te", "Te", "Mo", "Te", "Te", "Mo", "Te", "Te", "Mo", "Te", "Te", "W", "Te", "Te", "Mo", "Te", "Te", "Mo", "Te", "Te", "Mo", "Te", "Te", "W", "Te", "S", "Pt", "Se", "S", "Pt", "Se", "S", "Pt", "Se", "S", "Pt", "Se", "S", "Pt", "Se", "S", "Pt", "Se", "S", "Pt", "Se", "S", "Pt", "Se", "S", "Pt", "Se", "S", "Pt", "Se", "S", "Pt", "Se", "S", "Pt", "Se", "S", "Pt", "Se"], "cell": [[12.643076, 0.0, 0.0], [-6.321538, 10.949225, 0.0], [0.0, 0.0, 23.600533]], "positions": [[2.106701, 7.300311, 7.001864], [6.319986, 10.946536, 8.797324], [2.106701, 7.300311, 10.592785], [5.267948, 9.124354, 7.0], [3.163873, 9.124354, 8.797324], [5.267948, 9.124354, 10.594649], [2.106701, 3.648914, 7.001864], [6.319986, 7.302171, 8.797324], [2.106701, 3.648914, 10.592785], [5.268904, 5.474612, 7.001864], [3.160769, 5.474612, 8.797324], [5.268904, 5.474612, 10.592785], [2.106702, 0.000828, 7.001864], [6.319986, 3.647053, 8.797324], [2.106702, 0.000828, 10.592785], [5.267948, 1.824871, 7.0], [3.163873, 1.824871, 8.797324], [5.267948, 1.824871, 10.594649], [8.428239, 7.298655, 7.001864], [6.319986, 0.002688, 8.797324], [8.428239, 7.298655, 10.592785], [-1.052634, 9.124353, 7.001864], [-3.160769, 9.124353, 8.797324], [-1.052634, 9.124353, 10.592785], [8.428239, 3.65057, 7.001864], [-0.001552, 7.296794, 8.797324], [8.428239, 3.65057, 10.592785], [-1.05359, 5.474612, 7.0], [-3.157665, 5.474612, 8.797324], [-1.05359, 5.474612, 10.594649], [2.106701, 10.948397, 7.001864], [-0.001552, 3.65243, 8.797324], [2.106701, 10.948397, 10.592785], [-1.052634, 1.82487, 7.001864], [9.482307, 1.82487, 8.797324], [-1.052634, 1.82487, 10.592785], [9.062899, 1.292998, 16.600533], [10.521715, 2.696744, 15.376371], [8.576626, 3.258243, 14.023649], [6.631538, 3.819742, 16.600533], [8.090354, 5.223488, 15.376371], [6.145265, 5.784987, 14.023649], [5.658994, 0.45075, 16.600533], [7.11781, 1.854496, 15.376371], [5.172721, 2.415995, 14.023649], [4.200177, 6.346486, 16.600533], [5.658993, 7.750232, 15.376371], [3.713904, 8.311731, 14.023649], [3.227633, 2.977494, 16.600533], [4.686449, 4.38124, 15.376371], [2.74136, 4.942739, 14.023649], [-4.066449, 10.557726, 16.600533], [3.713905, 1.012248, 15.376371], [1.768816, 1.573747, 14.023649], [1.768816, 8.87323, 16.600533], [3.227632, 10.276977, 15.376371], [1.282544, 10.838475, 14.023649], [0.796272, 5.504238, 16.600533], [2.255088, 6.907984, 15.376371], [0.309999, 7.469483, 14.023649], [-0.176272, 2.135246, 16.600533], [1.282544, 3.538992, 15.376371], [-0.662545, 4.100491, 14.023649], [5.172721, 9.715478, 16.600533], [0.31, 0.17, 15.376371], [11.007987, 0.731498, 14.023649], [-1.635089, 8.030982, 16.600533], [-0.176273, 9.434729, 15.376371], [-2.121361, 9.996227, 14.023649], [10.035443, 4.66199, 16.600533], [-1.148817, 6.065736, 15.376371], [-3.093905, 6.627235, 14.023649], [7.604082, 7.188734, 16.600533], [-3.580177, 8.592481, 15.376371], [7.117809, 9.153979, 14.023649]]}, "relaxed": {"symbols": ["Te", "Mo", "Te", "Te", "Mo", "Te", "Te", "Mo", "Te", "Te", "W", "Te", "Te", "Mo", "Te", "Te", "Mo", "Te", "Te", "Mo", "Te", "Te", "W", "Te", "Te", "Mo", "Te", "Te", "Mo", "Te", "Te", "Mo", "Te", "Te", "W", "Te", "S", "Pt", "Se", "S", "Pt", "Se", "S", "Pt", "Se", "S", "Pt", "Se", "S", "Pt", "Se", "S", "Pt", "Se", "S", "Pt", "Se", "S", "Pt", "Se", "S", "Pt", "Se", "S", "Pt", "Se", "S", "Pt", "Se", "S", "Pt", "Se", "S", "Pt", "Se"], "cell": [[12.643076, 0.0, 0.0], [-6.321538, 10.949225, 0.0], [0.0, 0.0, 23.899987]], "positions": [[2.108159, 7.298174, 7.003377], [6.319478, 10.945327, 8.763866], [2.107834, 7.296521, 10.524844], [5.268313, 9.124471, 7.000904], [3.166826, 9.122982, 8.761649], [5.267023, 9.124741, 10.52656], [2.107815, 3.650791, 7.003442], [6.318265, 7.303765, 8.762443], [2.105947, 3.649885, 10.522631], [5.266349, 5.47474, 7.003139], [3.158817, 5.473802, 8.7617], [5.260008, 5.472411, 10.517676], [2.107996, -0.001738, 7.004256], [6.31795, 3.645463, 8.75956], [2.109107, -0.003171, 10.523632], [5.267815, 1.824599, 7.0], [3.164126, 1.823789, 8.761816], [5.26909, 1.819759, 10.516338], [8.429466, 7.301503, 7.003911], [6.320852, 0.002286, 8.760647], [8.426466, 7.301912, 10.521618], [-1.055449, 9.124358, 7.003766], [-3.160136, 9.124423, 8.765154], [-1.050885, 9.121165, 10.522461], [8.429642, 3.648384, 7.002983], [-0.001313, 7.295522, 8.761201], [8.428309, 3.652748, 10.511898], [-1.053611, 5.474795, 7.000385], [-3.155872, 5.477217, 8.760993], [-1.053423, 5.478735, 10.526294], [2.108541, 10.950674, 7.003311], [-0.002815, 3.655254, 8.761602], [2.113278, 10.950569, 10.516623], [-1.055109, 1.824763, 7.003823], [9.483776, 1.825699, 8.762765], [-1.052822, 1.830187, 10.520957], [9.06317, 1.292184, 16.898928], [10.523378, 2.695586, 15.62621], [8.577926, 3.25379, 14.214683], [6.632042, 3.8204, 16.899987], [8.091484, 5.223671, 15.626688], [6.149761, 5.786374, 14.20963], [5.656594, 0.44942, 16.898176], [7.116646, 1.853655, 15.62893], [5.171895, 2.421043, 14.213217], [4.199949, 6.349809, 16.899461], [5.659427, 7.75184, 15.622772], [3.712116, 8.311846, 14.202776], [3.227935, 2.978406, 16.898716], [4.68655, 4.38302, 15.626548], [2.74265, 4.947169, 14.204074], [-4.066868, 10.55641, 16.897308], [3.711925, 1.011722, 15.624063], [1.767332, 1.576935, 14.203897], [1.767136, 8.873145, 16.899199], [3.227707, 10.276713, 15.624707], [1.276745, 10.836746, 14.210567], [0.797377, 5.504822, 16.898623], [2.255346, 6.909563, 15.622764], [0.309081, 7.468171, 14.202065], [-0.17413, 2.135178, 16.897791], [1.282653, 3.539474, 15.622558], [-0.660861, 4.098409, 14.204382], [5.172788, 9.716298, 16.898065], [0.309532, 0.16926, 15.622299], [11.005019, 0.728046, 14.20637], [-1.636358, 8.028986, 16.899463], [-0.178084, 9.433385, 15.625052], [-2.122252, 9.997544, 14.205007], [-2.605499, 4.660899, 16.899522], [-1.148655, 6.065802, 15.623072], [-3.089619, 6.624543, 14.205313], [7.60406, 7.188763, 16.897414], [-3.580734, 8.592008, 15.622213], [7.118835, 9.153771, 14.202497]]}}, "notes_on_the_results": {"warnings": ["One barrier is too near zero for this method to settle the type of alignment."]}, "run_times": ["r²SCAN+rVV10 relaxation of a free sheet in VASP, on 5×5 k-points (12 atoms): 1,678 s on 16 vCPUs (AMD EPYC).", "r²SCAN and HSE06 bands of a free sheet in VASP, on 6×6 k-points (12 atoms): 240 s on 60 vCPUs (AMD EPYC).", "r²SCAN bands of a free sheet with spin–orbit coupling in VASP, on 6×6 k-points (12 atoms): 184 s on 60 vCPUs (Intel Xeon).", "r²SCAN+rVV10 relaxation of a free sheet in VASP, on 9×9 k-points (3 atoms): 334 s on 16 vCPUs (Intel Xeon).", "r²SCAN and HSE06 bands of a free sheet in VASP, on 18×18 k-points (3 atoms): 274 s on 16 vCPUs (AMD EPYC).", "r²SCAN bands of a free sheet with spin–orbit coupling in VASP, on 36×36 k-points (3 atoms): 374 s on 16 vCPUs (Intel Xeon).", "r²SCAN+rVV10 search for the stack's spacing in VASP, on 2×2 k-points (75 atoms): 1,633 s on 60 vCPUs (AMD EPYC).", "r²SCAN+rVV10 relaxation of the stack in VASP, on 2×2 k-points (75 atoms): 1,620 s on 60 vCPUs (AMD EPYC).", "r²SCAN+rVV10 energy and dipole of the stack in VASP, on 2×2 k-points (75 atoms): 860 s on 60 vCPUs (AMD EPYC).", "r²SCAN+rVV10 energy and dipole of the stack's lower sheet in VASP, on 2×2 k-points (36 atoms): 1,819 s on 60 vCPUs (AMD EPYC).", "r²SCAN+rVV10 energy and dipole of the stack's upper sheet in VASP, on 2×2 k-points (39 atoms): 314 s on 60 vCPUs (AMD EPYC)."]}